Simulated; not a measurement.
{"material": "FeNi₃ on Ge(001)", "family": "metallic compounds on silicon and germanium", "design": {"semiconductor": "Ge", "face": "(001)", "contact": "FeNi3"}, "name": "FeNi₃ on Ge(001)", "semiconductor": "Ge", "semiconductor_face": "(001)", "contact": "FeNi3", "contact_structure": "relaxed from COD 9013941", "contact_space_group": "Pm-3m", "spin": "parallel moments", "terminating_element": null, "segregated_element": null, "method": "Periodic cells of alternating semiconductor and contact, each with two interfaces and its own orientation of the contact, which takes the strain. The learned potential PET-MAD chose each cell's endings and arrangement. Our DFT code then relaxed all but the semiconductor's middle in r²SCAN (PAW, 480 eV). A barrier joins r²SCAN's Fermi level to the bulk's HSE06 band edges through the electrostatic potential in that middle, with spin–orbit coupling in the valence edge. It and the interface energy are means of the cell's two interfaces. The interface energy is against the bulk semiconductor and the strained contact, whose strain energy is the learned potential's, at the chemical potentials given, which are in the middle of any range that is left free, and against the pure element for any added atoms. That with no reservoir has each cell at the potentials that favour it least, of those that the two crystals allow. A relaxation has settled once its forces are under 0.12 eV/Å and the next step promises under 0.03 eV, or once they are under 0.35 eV/Å and two steps have gained under 0.03 eV.", "check_against_measurements": {"summary": "This method failed its comparison with measurements on such contacts. Against published barriers of 12 compound contacts on Si and Ge, half of them sputtered nitrides and most with one reading, it was 0.30 eV off (root mean square). The difference between two contacts was 0.36 eV off, which is worse than the 0.26 eV of predicting none, and had the right sign in only 7 of 18 pairs that differ by 0.2 eV or more. Three of the nitrides, including the worst miss, had an amorphous layer at the interface, which the calculation lacks, but it fails without them too. SiGe and interface energies are unchecked. So these values are this method's, and aren't known to be a real contact's.", "properties": {}}, "notes": ["every interface is clean and at 0 K; the search lets the outer 3 to 4 Å of each crystal mix, which for a reactive metal can take up most or all of the contact, as that may be only 11 Å thick", "the search is short and can miss the lowest arrangement, and the barriers have no image lowering or band bending", "the k-mesh is shifted to leave out the zone's centre, so states at a band's very edge aren't sampled; a negative barrier means that the Fermi level lies in the band, and its size is rough", "VASP supplied the band edges' small steps from the k-mesh to the true extrema, and the spin–orbit shift", "the learned potential has no spin; in r²SCAN the moments were set parallel and no other order was tried, though the real crystal may be antiferromagnetic or nonmagnetic"], "caution": "Some of these results are doubtful; see the notes after them.", "electron_barrier_eV": 0.54, "hole_barrier_eV": 0.11, "hse06_band_gap_eV": 0.65, "interface_energy_J_per_m2": 1.05, "interface_energy_with_no_reservoir_J_per_m2": 1.06, "values_are": "means over the cells", "cells_without_a_result": 0, "barrier_standard_error_eV": 0.14, "barrier_standard_error_is": "from the 0.14 eV by which such a contact's cells usually scatter", "chemical_potentials_against_the_elements_eV": {"Ge": 0.0, "Fe": -0.26, "Ni": -0.09}, "cells": [{"contact_face": "(100)", "contact_strains_percent": [2.1, 2.1], "area_angstrom2": 64.4, "formula": "Fe22Ge68Ni67", "electron_barrier_eV": 0.54, "hole_barrier_eV": 0.11, "interface_energy_J_per_m2": 1.05, "depth_of_the_deepest_atom_whose_bonding_differs_from_the_bulks_angstrom": 4.1, "k_mesh": [4, 4, 1], "largest_force_eV_per_angstrom": 0.112, "relaxation_settled": true, "thickest_mixed_layer_angstrom": 2.5, "contact_atoms": 89, "contact_atoms_over_3.6_angstrom_from_the_semiconductors": 45, "structure_from_the_learned_potential": {"lattice_angstrom": [[8.027, 0.0, 0.0], [0.0, 8.027, 0.0], [1.453, -2.036, 37.564]], "species": ["Fe", "Ni", "Fe", "Fe", "Ni", "Ni", "Ni", "Fe", "Ni", "Fe", "Ge", "Ge", "Ni", "Ge", "Ge", "Ni", "Ni", "Ni", "Ni", "Ni", "Ni", "Ni", "Ni", "Ge", "Ge", "Ge", "Ni", "Ge", "Ge", "Ge", "Ge", "Ge", "Ge", "Ge", "Ge", "Ge", "Ge", "Ge", "Ge", "Ge", "Ge", "Ge", "Ge", "Ge", "Ge", "Ge", "Ge", "Ge", "Ge", "Ge", "Ge", "Ge", "Ge", "Ge", "Ge", "Ge", "Ge", "Ge", "Ge", "Ge", "Ge", "Ge", "Ge", "Ge", "Ge", "Ge", "Ge", "Ge", "Ge", "Ge", "Ge", "Ge", "Ge", "Ge", "Ge", "Ge", "Ge", "Ge", "Ge", "Ge", "Ge", "Ge", "Fe", "Ge", "Ge", "Fe", "Ge", "Ni", "Ni", "Ni", "Ni", "Ge", "Ni", "Ni", "Ni", "Ge", "Ge", "Ni", "Fe", "Ni", "Ni", "Fe", "Fe", "Fe", "Fe", "Ni", "Ni", "Ni", "Ni", "Ni", "Ni", "Ni", "Ni", "Ni", "Ni", "Ni", "Ni", "Ni", "Ni", "Ni", "Ni", "Ni", "Fe", "Fe", "Fe", "Fe", "Fe", "Ni", "Ni", "Ni", "Ni", "Ni", "Ni", "Ni", "Ni", "Ni", "Ni", "Ni", "Ni", "Ni", "Ni", "Ni", "Fe", "Fe", "Fe", "Fe", "Fe", "Ni", "Ni", "Ni", "Ni", "Ni", "Ni", "Ni", "Ni", "Ni", "Ni"], "cartesian_positions_angstrom": [[6.742, 1.826, -13.847], [2.734, 5.951, -13.836], [0.396, 6.665, -13.824], [3.604, 0.163, -13.802], [7.593, 4.25, -13.802], [5.934, 7.489, -13.814], [1.094, 0.991, -13.813], [1.92, 3.454, -13.733], [4.363, 2.667, -13.744], [5.199, 5.084, -13.709], [2.688, 1.681, -12.28], [3.505, 4.565, -12.172], [1.1, 5.099, -12.172], [6.095, 3.417, -12.168], [7.515, 0.261, -12.153], [6.829, 6.012, -12.152], [4.407, 6.707, -11.985], [0.317, 2.556, -12.021], [5.1, 1.018, -12.016], [1.964, 7.428, -11.965], [2.258, 3.428, -10.643], [7.486, 4.427, -10.447], [6.388, 2.16, -10.067], [1.397, 5.988, -10.07], [5.779, 6.203, -10.071], [4.08, 2.055, -10.102], [3.755, 7.754, -9.824], [0.643, 2.06, -9.732], [6.122, 0.231, -8.706], [6.059, 3.982, -8.597], [1.758, 0.07, -8.673], [2.015, 4.146, -8.446], [4.032, 0.032, -7.287], [8.003, 3.999, -7.053], [4.07, 4.061, -7.106], [7.954, 7.952, -7.034], [4.026, 6.091, -5.728], [4.005, 2.002, -5.739], [-0.007, 5.978, -5.631], [0.004, 1.971, -5.662], [6.02, 2.007, -4.257], [6.02, 6.02, -4.257], [2.007, 2.007, -4.257], [2.007, 6.02, -4.257], [6.02, 4.013, -2.838], [6.02, 8.027, -2.838], [2.007, 4.013, -2.838], [2.007, 8.027, -2.838], [0.0, 0.0, -1.419], [0.0, 4.013, -1.419], [4.013, 0.0, -1.419], [4.013, 4.013, -1.419], [0.0, 2.007, 0.0], [0.0, 6.02, 0.0], [4.013, 2.007, 0.0], [4.013, 6.02, 0.0], [2.007, 6.02, 1.419], [2.007, 2.007, 1.419], [6.02, 6.02, 1.419], [6.02, 2.007, 1.419], [2.007, 8.027, 2.838], [2.007, 4.013, 2.838], [6.02, 8.027, 2.838], [6.02, 4.013, 2.838], [4.013, 4.013, 4.257], [4.013, 0.0, 4.257], [8.027, 4.013, 4.257], [8.027, 0.0, 4.257], [4.027, 6.028, 5.71], [4.066, 1.998, 5.692], [7.908, 5.995, 5.665], [8.062, 2.028, 5.692], [1.925, 6.039, 6.975], [2.075, 1.954, 7.118], [6.058, 2.095, 7.153], [5.978, 5.95, 7.276], [1.962, 4.039, 8.402], [6.518, 0.062, 8.453], [1.624, 7.955, 8.514], [6.074, 3.938, 8.911], [0.198, 2.535, 10.088], [7.794, 5.806, 10.265], [0.078, 0.11, 10.242], [3.974, 3.666, 10.438], [2.715, 6.738, 10.437], [1.696, 4.437, 10.576], [5.703, 0.568, 10.747], [4.976, 2.266, 12.157], [6.622, 6.94, 12.135], [4.08, 7.801, 12.162], [3.425, 5.356, 12.198], [1.695, 0.64, 12.192], [7.374, 1.506, 12.196], [1.038, 6.311, 12.209], [2.656, 2.899, 12.297], [5.707, 4.713, 12.334], [0.358, 3.787, 12.428], [5.781, 0.596, 13.846], [6.595, 3.043, 13.858], [7.446, 5.461, 13.917], [2.612, 7.038, 13.937], [0.155, 7.825, 13.912], [3.416, 1.39, 13.922], [4.965, 6.297, 13.924], [1.882, 4.675, 13.971], [4.192, 3.806, 13.976], [1.012, 2.152, 13.975], [5.817, 4.65, 15.555], [2.596, 3.009, 15.582], [7.386, 1.402, 15.541], [4.21, 7.852, 15.59], [1.005, 6.25, 15.57], [6.592, 7.055, 15.558], [3.437, 5.452, 15.607], [0.187, 3.834, 15.549], [5.016, 2.197, 15.548], [1.803, 0.584, 15.587], [7.417, 5.443, 17.196], [4.216, 3.813, 17.196], [0.975, 2.217, 17.186], [5.816, 0.62, 17.215], [2.606, 7.034, 17.227], [5.024, 6.237, 17.22], [1.789, 4.629, 17.202], [6.607, 3.025, 17.182], [3.407, 1.415, 17.208], [0.185, 7.851, 17.204], [5.814, 4.623, 18.838], [2.598, 3.016, 18.835], [7.417, 1.423, 18.85], [4.215, 7.84, 18.854], [0.989, 6.24, 18.848], [6.623, 7.046, 18.855], [3.398, 5.42, 18.846], [0.187, 3.822, 18.835], [5.012, 2.22, 18.846], [1.798, 0.628, 18.842], [7.409, 5.424, 20.475], [4.211, 3.815, 20.481], [0.996, 2.224, 20.492], [5.81, 0.624, 20.5], [2.602, 7.054, 20.476], [5.01, 6.236, 20.476], [1.792, 4.618, 20.482], [6.614, 3.015, 20.496], [3.413, 1.422, 20.505], [0.195, 7.858, 20.504], [5.82, 4.607, 22.091], [2.612, 3.024, 22.109], [7.406, 1.446, 22.133], [4.211, 7.841, 22.148], [0.984, 6.206, 22.081], [6.596, 7.033, 22.12], [3.406, 5.459, 22.079], [0.202, 3.83, 22.136], [5.008, 2.219, 22.168], [1.796, 0.608, 22.126]]}, "structure_relaxed_in_r2scan": {"lattice_angstrom": [[8.027, 0.0, 0.0], [0.0, 8.027, 0.0], [1.502, -1.962, 38.305]], "species": ["Fe", "Ni", "Fe", "Fe", "Ni", "Ni", "Ni", "Fe", "Ni", "Fe", "Ge", "Ge", "Ni", "Ge", "Ge", "Ni", "Ni", "Ni", "Ni", "Ni", "Ni", "Ni", "Ni", "Ge", "Ge", "Ge", "Ni", "Ge", "Ge", "Ge", "Ge", "Ge", "Ge", "Ge", "Ge", "Ge", "Ge", "Ge", "Ge", "Ge", "Ge", "Ge", "Ge", "Ge", "Ge", "Ge", "Ge", "Ge", "Ge", "Ge", "Ge", "Ge", "Ge", "Ge", "Ge", "Ge", "Ge", "Ge", "Ge", "Ge", "Ge", "Ge", "Ge", "Ge", "Ge", "Ge", "Ge", "Ge", "Ge", "Ge", "Ge", "Ge", "Ge", "Ge", "Ge", "Ge", "Ge", "Ge", "Ge", "Ge", "Ge", "Ge", "Fe", "Ge", "Ge", "Fe", "Ge", "Ni", "Ni", "Ni", "Ni", "Ge", "Ni", "Ni", "Ni", "Ge", "Ge", "Ni", "Fe", "Ni", "Ni", "Fe", "Fe", "Fe", "Fe", "Ni", "Ni", "Ni", "Ni", "Ni", "Ni", "Ni", "Ni", "Ni", "Ni", "Ni", "Ni", "Ni", "Ni", "Ni", "Ni", "Ni", "Fe", "Fe", "Fe", "Fe", "Fe", "Ni", "Ni", "Ni", "Ni", "Ni", "Ni", "Ni", "Ni", "Ni", "Ni", "Ni", "Ni", "Ni", "Ni", "Ni", "Fe", "Fe", "Fe", "Fe", "Fe", "Ni", "Ni", "Ni", "Ni", "Ni", "Ni", "Ni", "Ni", "Ni", "Ni"], "cartesian_positions_angstrom": [[6.678, 1.897, -14.028], [2.685, 5.935, -13.945], [0.318, 6.712, -13.954], [3.519, 0.227, -13.94], [7.47, 4.289, -13.946], [5.894, 7.581, -13.951], [1.028, 1.062, -13.938], [1.834, 3.536, -13.927], [4.243, 2.757, -13.906], [5.083, 5.197, -13.909], [2.578, 1.739, -12.228], [3.394, 4.874, -11.95], [0.992, 5.086, -12.251], [5.969, 3.471, -12.188], [7.343, 0.342, -12.07], [6.748, 6.056, -12.245], [4.395, 6.878, -12.025], [0.241, 2.608, -12.085], [5.01, 1.186, -12.111], [1.832, 7.467, -12.067], [2.194, 3.494, -10.617], [7.327, 4.439, -10.5], [6.408, 2.078, -10.116], [1.114, 5.894, -10.105], [5.793, 6.234, -10.095], [4.084, 2.223, -10.142], [4.032, 7.955, -9.678], [0.641, 2.01, -9.775], [6.278, 0.227, -8.643], [5.996, 3.914, -8.613], [1.825, -0.038, -8.895], [1.9, 4.124, -8.412], [4.142, 0.062, -7.26], [7.915, 3.971, -7.021], [4.008, 4.082, -7.115], [8.142, 7.939, -7.057], [4.026, 6.102, -5.732], [3.999, 2.027, -5.736], [-0.008, 5.973, -5.635], [0.009, 1.949, -5.653], [6.02, 2.007, -4.257], [6.02, 6.02, -4.257], [2.007, 2.007, -4.257], [2.007, 6.02, -4.257], [6.02, 4.013, -2.838], [6.02, 8.027, -2.838], [2.007, 4.013, -2.838], [2.007, 8.027, -2.838], [0.0, 0.0, -1.419], [0.0, 4.013, -1.419], [4.013, 0.0, -1.419], [4.013, 4.013, -1.419], [0.0, 2.007, 0.0], [0.0, 6.02, 0.0], [4.013, 2.007, 0.0], [4.013, 6.02, 0.0], [2.007, 6.02, 1.419], [2.007, 2.007, 1.419], [6.02, 6.02, 1.419], [6.02, 2.007, 1.419], [2.007, 8.027, 2.838], [2.007, 4.013, 2.838], [6.02, 8.027, 2.838], [6.02, 4.013, 2.838], [4.013, 4.013, 4.257], [4.013, 0.0, 4.257], [8.027, 4.013, 4.257], [8.027, 0.0, 4.257], [4.035, 6.025, 5.716], [4.054, 1.991, 5.662], [7.952, 5.997, 5.692], [8.048, 2.025, 5.694], [1.961, 5.981, 7.042], [2.078, 1.933, 7.1], [6.027, 2.072, 7.114], [5.998, 5.961, 7.263], [2.045, 3.956, 8.467], [6.45, 0.077, 8.503], [1.696, 7.947, 8.488], [5.987, 3.917, 8.818], [0.02, 2.73, 10.0], [7.478, 5.862, 10.521], [0.13, 0.201, 10.301], [3.938, 3.779, 10.455], [2.83, 7.073, 10.548], [1.559, 4.67, 10.641], [5.561, 0.717, 10.753], [4.98, 2.438, 12.24], [6.553, 7.192, 12.314], [4.077, 8.014, 12.337], [3.369, 5.539, 12.259], [1.733, 0.89, 12.204], [7.325, 1.559, 12.214], [1.021, 6.534, 12.24], [2.639, 3.154, 12.402], [5.665, 4.884, 12.284], [0.25, 3.823, 12.408], [5.76, 0.774, 14.033], [6.527, 3.111, 14.072], [7.407, 5.541, 14.013], [2.538, 7.209, 14.072], [0.094, 7.981, 14.057], [3.42, 1.59, 14.093], [4.916, 6.454, 14.103], [1.841, 4.831, 14.079], [4.188, 3.997, 14.106], [0.971, 2.316, 14.096], [5.794, 4.781, 15.775], [2.566, 3.171, 15.784], [7.381, 1.553, 15.781], [4.167, 7.998, 15.792], [0.944, 6.38, 15.77], [6.579, 7.17, 15.76], [3.358, 5.593, 15.796], [0.161, 3.969, 15.763], [4.983, 2.37, 15.791], [1.756, 0.748, 15.791], [7.383, 5.576, 17.492], [4.173, 3.975, 17.49], [0.958, 2.363, 17.488], [5.782, 0.752, 17.496], [2.563, 7.179, 17.499], [4.98, 6.379, 17.501], [1.753, 4.771, 17.497], [6.588, 3.172, 17.495], [3.363, 1.562, 17.505], [0.157, 7.978, 17.505], [5.778, 4.77, 19.213], [2.566, 3.165, 19.21], [7.382, 1.56, 19.215], [4.172, 7.978, 19.212], [0.961, 6.375, 19.22], [6.582, 7.175, 19.219], [3.369, 5.57, 19.211], [0.159, 3.965, 19.215], [4.977, 2.363, 19.203], [1.762, 0.756, 19.214], [7.382, 5.565, 20.937], [4.176, 3.959, 20.931], [0.966, 2.359, 20.94], [5.769, 0.758, 20.933], [2.574, 7.176, 20.933], [4.971, 6.375, 20.925], [1.769, 4.762, 20.925], [6.58, 3.162, 20.926], [3.376, 1.555, 20.924], [0.152, 7.984, 20.933], [5.787, 4.762, 22.65], [2.574, 3.146, 22.655], [7.359, 1.571, 22.65], [4.169, 7.984, 22.666], [0.965, 6.365, 22.624], [6.559, 7.187, 22.645], [3.381, 5.571, 22.638], [0.166, 3.965, 22.659], [4.972, 2.356, 22.662], [1.77, 0.742, 22.649]]}}], "notes_on_the_results": {"known_limit": "In the comparison with measurements, six of the seven contacts on Ge whose electron barriers were calculated under 0.35 eV measure 0.49 to 0.60 eV. So a low calculated electron barrier on Ge, or a high one for holes, is probably not a real contact's. ", "notes": ["in its cell the two crystals have mixed, so the interface isn't abrupt: the barrier there is that of the mixed layer found, and not of the contact's own crystal and face, and the interface energy includes the heat of that reaction, as far as this thin cell and short search let it go"]}, "run_times": ["structure search with the learned potential PET-MAD (157 atoms): 833 s on 16 vCPUs (AMD EPYC).", "r²SCAN relaxation in our DFT code (157 atoms): 4,535 s on 16 vCPUs (Intel Xeon).", "r²SCAN single point in our DFT code (157 atoms): 3,064 s on 60 vCPUs (AMD EPYC)."]}